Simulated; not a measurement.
{"formula": "ZnRh2Se4", "space_group": "Fd-3m", "property": "band gap under pressure", "method": {"name": "r²SCAN, from cells of slightly less and more volume with the shape and atoms relaxed, at 0 K", "program": "dft", "known_error": "In our tests of r²SCAN on nine mostly stiff crystals without moments, the gap's dE/d ln V was on average 1.0 eV from the measured one and its dE/dP 7 meV per GPa, though a soft crystal's error per GPa can be many times that."}, "caution": "Some of these results are doubtful; see the notes after them.", "values": {"gap_slope_with_pressure_meV_per_GPa": 9.6, "gap_slope_with_log_volume_eV": -0.92, "least_direct_gap_slope_with_log_volume_eV": -0.77, "hydrostatic_bulk_modulus_GPa": 95.2}, "structure": {"origin_choice": 2, "cell": {"a": 10.454}, "sites": [["Zn", "8a", 0.125, 0.125, 0.125], ["Rh", "16d", 0.5, 0.5, 0.5], ["Se", "32e", 0.2623, 0.2623, 0.2623]], "relaxed_in": "r²SCAN", "starting_structure": "a calculated one, made by putting other elements into a structure from the Materials Project or the Crystallography Open Database and relaxing it with the learned potential PET-OMat"}, "ground_state": {"method": "r²SCAN", "program": "dft", "energy_above_hull_meV_per_atom": 5, "band_gap_eV": 0.66, "magnetic_order": "none"}, "notes_on_the_results": {"notes": ["With 2% less and more volume (steps of 0.02 in ln V), and the shape and atoms relaxed, the pressure changes by +2.00 and −1.81 GPa, which is a bulk modulus of 95.2 GPa.", "The r²SCAN gap changes by +18 meV when squeezed and by −19 meV when stretched, so dE/d ln V is −0.92 eV and dE/dP is 9.6 meV per GPa.", "The least direct gap changes by +16 meV when squeezed and by −15 meV when stretched, so its dE/d ln V is −0.77 eV and its dE/dP is 8.1 meV per GPa.", "A slope of under 1 eV in the volume is within the method's error, so even its sign is unsure.", "The remaining notes are on the crystal's structure and ground state.", "At its size, the gap in r²SCAN is typically 20 to 40% too narrow, by our tests, and can be under half the real one."]}, "run_times": {"this_property": ["r²SCAN relaxation in a fixed cell, 3 runs (14 atoms, 5×5×5 k-mesh): from 33 s (1 step) to 53 s (3 steps) on 4 vCPUs (AMD EPYC), summing to 2.3 min.", "r²SCAN single point with band energies, 3 runs (14 atoms, 5×5×5 k-mesh, bands at 13 k-points): 33 to 34 s each on 4 vCPUs (AMD EPYC), summing to 1.7 min.", "Together these used 16 vCPU-minutes."]}}